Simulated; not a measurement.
{"formula": "V2SiO4", "space_group": "Fd-3m", "property": "surface energy and band edges", "of": {"face": "(1 0 0)", "terminations": ["V2O4, with Si at 1.03 Å beneath it as cut", "Si, with V2O4 at 1.03 Å beneath it as cut"]}, "method": {"name": "r²SCAN+U (U = 1 eV on V) on a slab, with HSE06 for the band edges that are marked so", "program": "dft"}, "notes": ["The cut breaks 11.8 V–O (2.14 Å) and 5.9 Si–O (1.65 Å) bonds per nm², for the two new faces together.", "The slab's two sides differ, so its energy and stress are their means, and any pair of numbers is in the order of the terminations.", "With a U, the d or f electrons at a face may have several states, and no other was sought.", "The slab is bare and stoichiometric. A learned potential (PET-OMat) chose its cut and starting positions, from which r²SCAN+U relaxed it, with its middle held.", "The remaining notes are on the crystal's structure and ground state.", "In our tests on oxides, the gap in r²SCAN with a U missed measured ones by 0.5 eV on average, and was about as often too wide as too narrow.", "r²SCAN+U can choose the wrong magnetic order, or give one to a crystal that really has none."], "caution": "Some of these results are doubtful; see the notes after them.", "structure": {"origin_choice": 2, "cell": {"a": 8.24}, "sites": [["V", "16c", 0, 0, 0], ["Si", "8b", 0.375, 0.375, 0.375], ["O", "32e", 0.2596, 0.2596, 0.2596]], "relaxed_in": "r²SCAN+U (U = 1 eV on V)", "starting_structure": "a calculated one from the Materials Project", "slab": {"atoms": 84, "thickness_A": 24.8, "surface_cell": {"a": 5.82, "b": 5.82, "gamma": 90.0}}}, "values": {"mean_surface_energy_J_per_m2": null, "ionisation_energy_eV": null, "electron_affinity_eV": null}, "ground_state": {"method": "r²SCAN+U", "program": "dft", "energy_above_hull_meV_per_atom": 0, "magnetic_order": "antiferromagnetic"}, "notes_on_the_results": {"notes": ["The slab, or the cell that it's set against, may not have kept the crystal's state of spins and orbitals, since the slab has under a quarter of that cell's gap. So its figures are unreliable, and none is given as a value.", "The remaining notes are on the crystal's structure and ground state.", "The crystal's relaxation began in space group Imma with 14 atoms in the primitive cell, and ended within 0.03 Å of the higher symmetry of space group Fd-3m.", "In its magnetic order, a distortion shifts atoms by up to 0.04 Å, which is averaged out in the structure that is given."], "on_the_method": {"known_error": "None applies, since it gives no value."}}, "run_times": {"this_property": ["The learned potential PET-OMat, first guess at the structure, which DFT may not use (28 atoms): 10 s on 4 vCPUs (AMD EPYC).", "The learned potential PET-OMat, screening and relaxations of candidate slabs, 4 runs: from 3.4 min (at most 96 atoms, 1 face) to 8.8 min (at most 200 atoms, 4 faces) on 16 vCPUs (AMD EPYC), summing to 23 min.", "r²SCAN+U single point, 22 runs (spin-polarised): from 12 s (28 atoms, 5×5×5 k-mesh) to 25 min (84 atoms, 100 k-points, cell with vacuum) on 16 vCPUs, summing to 85 min.", "r²SCAN+U single point (28 atoms, 48 k-points, spin-polarised): 39 s on 4 vCPUs (Intel Xeon).", "r²SCAN+U relaxation in a fixed cell, 8 runs (spin-polarised, cell with vacuum): from 44 s (56 atoms, 6 k-points, 7 steps) to 9.3 min (140 atoms, 12 k-points, 4 steps) on 16 vCPUs, summing to 31 min.", "r²SCAN+U single point with band energies, 4 runs (spin-polarised, cell with vacuum): from 5.8 min (84 atoms, 20 k-points, bands at 29 k-points) to 14 min (140 atoms, 15 k-points, bands at 22 k-points) on 16 vCPUs (Intel Xeon), summing to 38 min.", "r²SCAN+U single point with band energies (28 atoms, 24 k-points, bands at 1 k-point, spin-polarised): 22 s on 4 vCPUs (Intel Xeon).", "HSE06 single point with band energies (28 atoms, 24 k-points, bands at 1 k-point, spin-polarised): 40 s on 16 vCPUs (Intel Xeon).", "HSE06 single point, 4 runs (spin-polarised, cell with vacuum): from 3.0 min (56 atoms, 9 k-points) to 12 min (84 atoms, 6 k-points) on 16 vCPUs, summing to 25 min.", "Together these used 54 vCPU-hours.", "These runs were for 4 cuts of its faces together."]}}